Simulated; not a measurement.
{"material": "amorphous SiO₂/largely crystalline HfO₂ with an oxide layer of 50% Ho and 50% W", "family": "dipole layers between amorphous silica and largely crystalline hafnia", "design": {"dopant": "W", "codopant": "Ho", "share": 50}, "added_cations_1e14_per_cm2": {"Ho": 3.63, "W": 3.63}, "method": "Learned potentials made this structure. NEP89 quenched the two films, and PET-MAD relaxed them, and then, with every mass set to 25 u, melted the middle of the stack at 5000 K, held it at 3200 K for 4.5 ps, cooled it to 1400 K in 9 ps and then to 100 K, and relaxed it. r²SCAN in our DFT code at 500 eV (PAW, Γ point, dipole correction) then relaxed it for up to 12 steps, towards 0.12 eV/Å. Atoms tagged 0 stayed where the potentials put them, and those tagged 2 moved as one body. The undoped stacks' and crystalline oxides' values were calculated beforehand in our DFT code, with the same PAW files. A threshold shift is the vacuum step of a blank, which is the same stack with a layer of HfO₂, less this stack's. The learned potential is poor for open 4f shells, so it melted Y in place of Ho, and only the DFT relaxation tells the two apart. There Ho is trivalent, with its 4f electrons held in the core, so their levels are left out of the gap.", "check_against_measurements": "This method missed its check: for six elements, differences between mean shifts were 0.32 V off, where 0.25 was allowed and predicting no change gives 0.44. That supports a large change's direction, and not its size. The other quantities are unchecked. No measured shift was compared for Ho. No measured shift was compared for W.", "limits": "There is no silicon channel, gate metal or fixed charge, and the layer was put at the interface by hand. The potentials have no explicit long-range electrostatics. PET-MAD's energies favour large dipoles more than r²SCAN's do, so it probably exaggerates differences between layers. The slab's free faces can set its gap. The melt's height is fixed by an assumed volume for each oxide, which the added thickness mostly repeats.", "note": "This is one small glass. Its step scatters from glass to glass by 0.6 to 1.2 V, depending on the layer, so only the mean of many is a prediction. A state's shares are as our DFT code divides it among the atoms, and another division would give other shares.", "caution": "Some of these results are doubtful; see the notes after them.", "zero_of_the_shifts": "The blank only adds HfO₂ to HfO₂, which should shift nothing, yet its vacuum step lies 0.26 ± 0.05 V from that of the stack with no layer, for an unknown cause. So the zero of these shifts is unsure by about that much, and those from the blank were mostly more negative than the measured ones. This layer's mean shift is negative from the blank and positive from the stack with no layer, so the calculation doesn't show which way it moves a threshold.", "threshold_shift_of_all_cells_V": {"mean": -0.226, "standard_error": 0.082, "cells": 126, "mean_from_the_stack_with_no_layer": 0.037}, "r2SCAN": {"vacuum_step_hafnia_less_silica_eV": -1.964, "slab_gap_eV": 3.523, "highest_filled_state_shares": {"O": 0.96, "Si": 0.03, "Hf": 0.0, "W": 0.0, "Ho": 0.02}, "lowest_empty_state_shares": {"O": 0.4, "Si": 0.0, "Hf": 0.07, "W": 0.5, "Ho": 0.03}, "threshold_shift_V": 0.289, "largest_force_left_eV_per_angstrom": 0.062, "dopants": {"Ho": {"effective_coordination_number": 4.96, "oxygen_bond_angstrom": 2.23, "share_of_its_oxygens_on_Si": 0.35, "share_of_its_oxygens_on_Hf": 0.55}, "W": {"effective_coordination_number": 4.37, "oxygen_bond_angstrom": 1.816, "share_of_its_oxygens_on_Si": 0.11, "share_of_its_oxygens_on_Hf": 0.56}}, "Si_O_Si_bridges": 43, "oxygens_on_one_Si": 10, "O_O_bonds": 0}, "structure_from_the_learned_potentials": {"cell_angstrom": [10.5, 10.5, 30.0], "elements": "O O O Si O O O Si Si Si O O O O Si O O O O O O O O O O Si Si O O O Si Si O Si O O Si O O O Si Si Si O Si O O Si O O O O O O O O Si O Si O O Si Si O Si O Si Si O Si O O O Hf O O Hf O O Hf O O O Hf O O Hf Hf Hf O O Hf Hf O O O Hf Hf O O O O O O O Hf O Hf Hf Hf O O O O O O O Hf O O Hf O O Hf O Hf O O O Hf Hf O Hf O O O O O O O O Hf Hf O O O W W W O O O Ho O O O W O O O O Ho O Ho Ho O O O O O", "tags": "10011101101011011000001010011010111000100000101001110010001011000011011122122111111212222111221121222212211112121222111122112111111121211222212111111111111111111111111111", "positions_angstrom": [[6.925, 10.045, 12.276], [8.244, 7.063, 5.114], [1.873, 1.411, 6.933], [1.951, 6.905, 11.709], [5.63, 4.268, 14.705], [2.199, 6.326, 10.182], [1.326, 9.439, 7.202], [7.063, 5.968, 10.778], [9.947, 2.79, 9.564], [7.905, 9.722, 8.41], [6.393, 2.209, 11.999], [9.821, 8.393, 6.392], [7.504, 7.471, 11.294], [2.302, 2.859, 12.726], [4.308, 3.884, 6.323], [2.725, 0.853, 11.239], [6.025, 3.226, 9.731], [9.495, 9.501, 8.739], [7.973, 9.884, 5.199], [5.726, 4.216, 5.599], [7.394, 2.097, 5.466], [3.8, 10.243, 7.428], [10.178, 1.008, 18.637], [7.485, 3.846, 7.516], [7.381, 5.918, 9.203], [7.238, 3.66, 5.903], [0.405, 1.994, 6.683], [0.898, 6.043, 12.586], [7.618, 4.557, 11.399], [1.698, 5.361, 7.669], [4.837, 6.98, 12.026], [2.68, 9.256, 8.05], [3.484, 3.478, 10.57], [1.725, 10.022, 11.039], [0.839, 2.679, 10.412], [7.784, 0.582, 7.529], [1.443, 4.853, 6.139], [3.001, 4.612, 5.628], [1.636, 2.435, 17.006], [8.394, 4.509, 5.124], [8.338, 4.94, 8.374], [3.43, 1.327, 7.323], [1.965, 6.646, 8.608], [0.536, 7.417, 8.666], [6.678, 8.912, 11.163], [4.382, 4.26, 7.926], [9.51, 4.331, 9.308], [0.031, 8.687, 7.795], [7.431, 8.528, 7.371], [2.184, 9.655, 9.524], [1.848, 8.533, 11.756], [5.112, 8.435, 11.338], [0.649, 3.451, 6.046], [0.347, 5.81, 5.336], [6.999, 9.625, 9.737], [4.195, 2.248, 6.236], [9.213, 5.822, 5.651], [9.158, 5.789, 7.278], [7.199, 3.056, 10.86], [9.852, 1.128, 5.802], [10.26, 3.566, 13.282], [2.305, 2.454, 11.176], [8.248, 0.815, 5.975], [3.086, 7.684, 7.99], [8.273, 8.459, 5.956], [10.147, 2.132, 8.078], [6.272, 4.031, 16.132], [4.466, 3.292, 9.265], [3.798, 1.894, 8.795], [6.912, 0.999, 13.02], [0.31, 0.091, 11.52], [5.458, 5.866, 11.035], [9.22, 1.057, 22.61], [5.296, 9.893, 23.311], [5.075, 9.342, 15.014], [4.023, 2.751, 24.508], [5.496, 6.214, 22.998], [4.996, 6.112, 21.051], [9.892, 5.885, 20.948], [3.625, 4.809, 20.486], [8.333, 1.361, 13.559], [10.062, 4.295, 18.801], [9.585, 7.984, 22.157], [2.916, 7.776, 24.255], [5.15, 9.691, 21.137], [1.128, 4.427, 22.815], [5.39, 2.681, 22.968], [7.85, 1.014, 24.146], [0.458, 6.423, 22.798], [0.974, 6.177, 17.414], [4.562, 2.756, 20.476], [6.328, 6.156, 18.31], [2.676, 4.43, 24.118], [3.477, 9.731, 24.703], [8.928, 3.84, 22.314], [7.338, 6.978, 21.909], [0.058, 2.625, 23.075], [4.084, 0.676, 20.164], [6.095, 8.162, 23.8], [6.944, 6.001, 24.495], [3.882, 4.334, 22.472], [6.41, 4.399, 22.591], [8.3, 9.693, 20.448], [8.81, 9.535, 24.108], [1.222, 8.371, 23.345], [9.518, 5.793, 16.706], [3.881, 2.075, 15.694], [4.494, 7.94, 20.349], [8.663, 4.318, 20.317], [8.071, 7.635, 23.67], [6.514, 2.47, 16.587], [9.219, 2.684, 24.628], [0.383, 10.297, 20.775], [1.545, 2.76, 24.68], [1.646, 6.185, 24.559], [1.2, 0.768, 23.14], [3.056, 9.219, 19.616], [8.416, 7.727, 20.325], [3.692, 10.356, 16.75], [0.201, 8.017, 19.405], [10.307, 9.864, 22.546], [3.95, 7.804, 22.596], [2.128, 6.188, 20.941], [1.186, 9.758, 19.022], [6.234, 0.071, 24.886], [5.452, 0.691, 16.157], [1.21, 10.176, 17.046], [10.339, 4.205, 15.83], [6.37, 7.8, 19.509], [0.912, 2.641, 18.928], [9.133, 0.97, 20.302], [8.473, 6.388, 18.74], [7.982, 4.327, 23.993], [0.046, 2.569, 20.832], [6.513, 0.952, 22.581], [2.239, 4.316, 19.041], [7.898, 2.434, 19.889], [6.744, 2.766, 24.476], [9.374, 6.06, 24.006], [3.9, 0.954, 22.632], [4.101, 6.042, 24.517], [0.763, 6.062, 19.422], [2.775, 1.15, 24.279], [2.279, 1.188, 19.438], [9.892, 6.328, 14.753], [9.222, 7.948, 16.724], [2.291, 0.91, 16.209], [8.514, 9.156, 15.62], [5.439, 7.646, 15.122], [9.797, 9.995, 14.773], [5.638, 6.892, 13.448], [7.33, 10.278, 16.437], [6.085, 2.788, 18.789], [7.537, 4.957, 16.653], [3.363, 6.594, 12.449], [5.71, 1.148, 14.124], [0.468, 4.921, 14.161], [6.786, 4.698, 19.655], [3.93, 6.891, 15.669], [7.488, 8.267, 14.494], [4.157, 6.348, 18.801], [2.936, 5.251, 16.857], [8.567, 2.267, 10.36], [4.26, 2.906, 13.715], [10.415, 1.234, 13.278], [1.749, 0.756, 14.552], [2.188, 4.762, 14.796], [6.353, 7.372, 16.654], [5.176, 4.502, 17.338], [5.219, 0.832, 18.565]]}, "structure_after_r2SCAN": {"cell_angstrom": [10.5, 10.5, 30.0], "elements": "O O O Si O O O Si Si Si O O O O Si O O O O O O O O O O Si Si O O O Si Si O Si O O Si O O O Si Si Si O Si O O Si O O O O O O O O Si O Si O O Si Si O Si O Si Si O Si O O O Hf O O Hf O O Hf O O O Hf O O Hf Hf Hf O O Hf Hf O O O Hf Hf O O O O O O O Hf O Hf Hf Hf O O O O O O O Hf O O Hf O O Hf O Hf O O O Hf Hf O Hf O O O O O O O O Hf Hf O O O W W W O O O Ho O O O W O O O O Ho O Ho Ho O O O O O", "tags": "10011101101011011000001010011010111000100000101001110010001011000011011122122111111212222111221121222212211112121222111122112111111121211222212111111111111111111111111111", "positions_angstrom": [[7.066, 10.096, 12.284], [8.244, 7.063, 5.114], [1.873, 1.411, 6.933], [2.0, 6.946, 11.701], [5.707, 4.272, 14.729], [2.229, 6.348, 10.184], [1.326, 9.439, 7.202], [7.073, 6.014, 10.753], [9.957, 2.801, 9.565], [7.905, 9.722, 8.41], [6.431, 2.239, 12.011], [9.821, 8.393, 6.392], [7.551, 7.507, 11.269], [2.389, 2.902, 12.732], [4.308, 3.884, 6.323], [2.698, 0.887, 11.245], [6.022, 3.228, 9.732], [9.495, 9.501, 8.739], [7.973, 9.884, 5.199], [5.726, 4.216, 5.599], [7.394, 2.097, 5.466], [3.8, 10.243, 7.428], [10.349, 1.04, 18.622], [7.485, 3.846, 7.516], [7.386, 5.938, 9.182], [7.238, 3.66, 5.903], [0.405, 1.994, 6.683], [1.008, 6.024, 12.594], [7.597, 4.595, 11.385], [1.698, 5.361, 7.669], [4.896, 7.053, 12.03], [2.68, 9.256, 8.05], [3.479, 3.517, 10.538], [1.711, 10.053, 11.024], [0.843, 2.717, 10.433], [7.784, 0.582, 7.529], [1.443, 4.853, 6.139], [3.001, 4.612, 5.628], [1.76, 2.393, 16.984], [8.394, 4.509, 5.124], [8.338, 4.94, 8.374], [3.43, 1.327, 7.323], [1.965, 6.646, 8.608], [0.536, 7.417, 8.666], [6.754, 8.965, 11.183], [4.382, 4.26, 7.926], [9.514, 4.342, 9.309], [0.031, 8.687, 7.795], [7.431, 8.528, 7.371], [2.196, 9.681, 9.522], [1.823, 8.564, 11.743], [5.185, 8.531, 11.412], [0.649, 3.451, 6.046], [0.347, 5.81, 5.336], [7.007, 9.658, 9.738], [4.195, 2.248, 6.236], [9.213, 5.822, 5.651], [9.158, 5.789, 7.278], [7.204, 3.086, 10.851], [9.852, 1.128, 5.802], [10.372, 3.554, 13.333], [2.322, 2.5, 11.182], [8.248, 0.815, 5.975], [3.086, 7.684, 7.99], [8.273, 8.459, 5.956], [10.147, 2.132, 8.078], [6.404, 4.04, 16.132], [4.467, 3.294, 9.257], [3.798, 1.894, 8.795], [7.007, 1.051, 13.022], [0.291, 0.119, 11.498], [5.461, 5.963, 10.982], [9.364, 1.122, 22.587], [5.441, 9.959, 23.287], [5.242, 9.325, 14.982], [4.167, 2.816, 24.485], [5.64, 6.279, 22.975], [5.15, 6.185, 21.028], [10.031, 5.94, 20.928], [3.798, 4.874, 20.452], [8.417, 1.452, 13.567], [10.232, 4.345, 18.786], [9.736, 8.04, 22.142], [3.06, 7.842, 24.231], [5.301, 9.75, 21.117], [1.272, 4.492, 22.792], [5.534, 2.746, 22.945], [7.994, 1.079, 24.123], [0.603, 6.488, 22.775], [1.149, 6.225, 17.412], [4.733, 2.806, 20.46], [6.495, 6.187, 18.296], [2.82, 4.495, 24.094], [3.621, 9.796, 24.68], [9.066, 3.893, 22.291], [7.486, 7.045, 21.886], [0.202, 2.69, 23.052], [4.232, 0.736, 20.152], [6.24, 8.227, 23.776], [7.089, 6.067, 24.472], [4.027, 4.399, 22.449], [6.555, 4.465, 22.568], [8.487, 9.744, 20.475], [8.954, 9.6, 24.085], [1.366, 8.437, 23.322], [9.672, 5.808, 16.691], [3.989, 2.058, 15.696], [4.673, 8.007, 20.306], [8.822, 4.358, 20.289], [8.215, 7.701, 23.646], [6.628, 2.478, 16.587], [9.363, 2.749, 24.604], [0.547, 10.355, 20.763], [1.689, 2.825, 24.657], [1.791, 6.25, 24.536], [1.344, 0.833, 23.116], [3.216, 9.273, 19.582], [8.589, 7.776, 20.305], [3.827, 10.328, 16.705], [0.349, 8.063, 19.415], [10.452, 9.929, 22.523], [4.094, 7.869, 22.573], [2.275, 6.214, 20.925], [1.341, 9.802, 19.02], [6.378, 0.136, 24.862], [5.583, 0.686, 16.152], [1.331, 10.166, 17.03], [10.529, 4.226, 15.872], [6.548, 7.85, 19.474], [1.079, 2.687, 18.88], [9.297, 1.03, 20.28], [8.641, 6.41, 18.722], [8.126, 4.393, 23.97], [0.182, 2.629, 20.798], [6.657, 1.018, 22.558], [2.418, 4.346, 19.003], [8.055, 2.477, 19.831], [6.888, 2.832, 24.453], [9.519, 6.125, 23.982], [4.044, 1.02, 22.609], [4.245, 6.107, 24.494], [0.918, 6.102, 19.406], [2.92, 1.215, 24.255], [2.426, 1.246, 19.452], [10.033, 6.303, 14.748], [9.388, 7.976, 16.694], [2.41, 0.877, 16.173], [8.655, 9.147, 15.565], [5.603, 7.633, 15.098], [9.91, 9.987, 14.67], [5.739, 6.866, 13.422], [7.478, 10.283, 16.375], [6.238, 2.827, 18.774], [7.688, 4.943, 16.642], [3.417, 6.722, 12.459], [5.807, 1.166, 14.132], [0.629, 4.907, 14.164], [6.936, 4.734, 19.646], [4.089, 6.921, 15.693], [7.645, 8.235, 14.444], [4.315, 6.394, 18.78], [3.097, 5.318, 16.844], [8.572, 2.294, 10.364], [4.337, 2.907, 13.754], [10.484, 1.236, 13.272], [1.852, 0.748, 14.516], [2.356, 4.763, 14.812], [6.552, 7.356, 16.613], [5.33, 4.527, 17.354], [5.348, 0.878, 18.545]]}, "notes_on_the_results": {"known_limit": "Where our DFT code holds a lanthanide's 4f shell in the core, it uses pslibrary's PAW files with an added f projector. That projector was set by agreement with VASP, so a repeat in VASP isn't wholly independent. "}, "run_times": ["melt and quench of 2 cells with the learned potential PET-MAD, 64 runs (170 atoms): 2,266 to 6,085 s each on 4 vCPUs (AMD EPYC, Intel Xeon).", "r²SCAN relaxation in our DFT code, 127 runs (170 atoms): 151 to 2,371 s each on 16 vCPUs (AMD EPYC, Intel Xeon).", "HSE06 single point in our DFT code, 4 runs (170 atoms): 523 to 592 s each on 16 vCPUs (AMD EPYC)."]}